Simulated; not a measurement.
{"formula": "MgMoB4", "space_group": "P6/mmm", "property": "optical response and colour of a metal", "method": {"name": "r²SCAN", "program": "dft", "known_error": "In our tests on 21 metals, its reflectance near 633 nm missed the measured one by 4 percentage points in the median, but by 19 to 28 in copper, TiN and AuAl₂, and in an earlier test by 38 in VN."}, "notes": ["The spectrum is that of independent particles, without local fields or spin–orbit coupling. The free electrons' damping isn't calculated, but taken as 0.1 eV. The transitions between bands are smeared by 0.1 eV, and their lifetimes, which would smooth peaks and dips, are left out.", "A reflectance is a flat surface's at normal incidence, and the colour is that of its mirror reflection in daylight. They and ε are means over polarisations. The film is free-standing and has that mean ε, and the sunlight is AM1.5G. The sphere is far smaller than the wavelength, and a value for a range is a mean over photon energy. The dip is the lowest clear local minimum from 390 to 750 nm, and its place is only rough.", "The lowest plasmon is taken as the first energy at which ε₁ rises through zero with an ε₂ under 2, or under 5 if that zero is sharp."], "values": {"unscreened_plasma_energy_of_free_electrons_eV": 5.04, "least_unscreened_plasma_energy_over_polarisations_eV": 3.31, "polarisation_of_plasmon_and_onset": "across c", "lowest_plasmon_eV": null, "interband_onset_eV": null, "reflectance_percent": {"450 nm": 45, "550 nm": 46, "633 nm": 51, "650 nm": 54}, "permittivity_at_633_nm": {"ε1": -3.1, "ε2": 14}, "dip_in_reflectance": {"wavelength_nm": 570, "reflectance_percent": 45}, "interband_ε2": {"0.5 eV": 29, "0.75 eV": 41, "1 eV": 42, "1.25 eV": 34, "1.5 eV": 24, "2 eV": 14, "3 eV": 12, "5 eV": 7.5}, "plasmonic_quality_−ε1/ε2_at_633_nm": 0.22, "colour_CIELAB": {"L*": 74, "a*": -1, "b*": 2, "C*": 2}, "sunlight_absorbed_by_an_opaque_piece_percent": 41, "daylight_through_a_10_nm_film_percent": 31, "width_of_hyperbolic_range_eV": 0.0, "absorption_of_a_small_sphere_in_water_um2_per_um3": {"400 to 700 nm": 17, "700 to 1350 nm": 5.1}, "mean_interband_ε2_from_800_to_2500_nm": 36}, "structure": {"cell": {"a": 3, "c": 6.97}, "sites": [["Mg", "1a", 0, 0, 0], ["Mo", "1b", 0, 0, 0.5], ["B", "4h", "1/3", "2/3", 0.2577]], "relaxed_in": "r²SCAN", "starting_structure": "a calculated one, made by putting other elements into a structure from the Materials Project or the Crystallography Open Database and relaxing it with the learned potential PET-OMat"}, "ground_state": {"method": "r²SCAN", "program": "dft", "energy_above_hull_meV_per_atom": 33, "magnetic_order": "none"}, "notes_on_the_results": {"notes": ["The free electrons' plasma energy is 5.04 eV (5.7 across c and 3.3 along c). The plasmon is given for light polarised across c, where the crystal conducts best. That polarisation's ε₁ first rises through zero at 3.05 eV, but with an ε₂ of 9.2 that is too damped to count as a plasmon. That polarisation has no plasmon up to 22 eV.", "Up to 8 eV, the mean ε₂ of the transitions between bands has local peaks of 43 at 0.9 eV, 14 at 4.1 eV and 12 at 6.9 eV. For light polarised across c, the ε₂ of the transitions between bands is already over 1 at 0.3 eV, the lowest energy that is looked at, so no onset is given.", "At 633 nm, by axis, ε is −4.3 + 18i across c and −0.75 + 6.4i along c. Depending on the polarisation, it reflects 57% across c and 38% along c, a contrast of 19 points.", "Between 0.5 and 5 eV, a small sphere of it in water absorbs with its most prominent peak at 1.93 eV, where its cross-section for each volume is 17 μm² per μm³ and ε is −1.5 + 6.6i for the polarisation that absorbs most. By 5 eV that cross-section has risen further, to 70. The sphere's plasmon needs ε₁ near −3.5 and a small ε₂.", "From 2.00 eV to 3.04 eV, ε₁ is negative for one polarisation and positive for another, and that is the widest of several such stretches. But to count as hyperbolic it has to be larger in size than ε₂ in both, and no such range is 0.05 eV wide. Within that stretch it comes nearest at 2.48 eV, where ε is −6.9 + 14i across c and 9.0 + 5.5i along c.", "The remaining notes are on the crystal's structure and ground state.", "The crystal lies 33 meV per atom above another structure of this formula, one from OQMD in space group Immm."]}, "run_times": {"this_property": ["r²SCAN single point with independent-particle optics (6 atoms, 1,575 k-points, 44 bands, k·p interpolation between the k-points): 14 s on 4 vCPUs (AMD EPYC)."]}}